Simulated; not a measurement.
{"formula": "La2YRu", "space_group": "Pnma", "property": "orbital make-up of the electronic states", "method": {"name": "r²SCAN, with Löwdin's projections of the states", "program": "our DFT code", "known_error": "In our tests on 61 crystals, our DFT code and VASP agreed within 0.05 eV on a centre and 1 point on a share nine times in ten, but another choice of orbitals often changes a share by 10 to 60% of itself, and typically moves a centre by 0.1 eV, or by 0.3 for an early metal's d and 0.7 for a metal's p."}, "notes": ["Our DFT code projects the states on free atoms' orbitals, made orthogonal by Löwdin's method, and our own script averages over energy, so counts and shares are approximate.", "A shell's centre is the mean energy of the middle 80% of its filled states, over all its element's atoms, and its marks are the means around their 10% and 90% points. Its count includes its share of the bonds, so a formally empty shell has one too.", "Energies are from the Fermi level, and states are counted down to −12 eV, or −17 for La 5d and Y 4d. A shell may have gaps between its marks, so its centre is a mean and needn't be a level. Weight in a distant band can pull a mark far out, and the centre too.", "Densities of states are of both spins, and are converged to about 5%, except beside narrow peaks and in dips. Those at the Fermi level are averaged over about 0.1 eV, so beside a steep edge they take in its tail.", "The rest of the states lies in shells that aren't named, such as most elements' outer s, or in no orbital, as between the atoms. Most metals' empty p shells aren't projected on, so their neighbours' counts and shares take in part of that weight.", "The d shells of La and Y are wide enough to take in part of the neighbours' states, so their weight in the filled states and at the Fermi level can be too high.", "The f shell of La is empty in the free atom, so its count is mixed in from other states, and its weight in the filled states and at the Fermi level depends much on the projection."], "structure": {"cell": {"a": 7.331, "b": 10.037, "c": 6.415}, "sites": [["La", "8d", 0.172, 0.0705, 0.1715], ["Y", "4c", 0.0515, 0.25, 0.6522], ["Ru", "4c", 0.396, 0.25, 0.441]], "relaxed_in": "r²SCAN", "starting_structure": "a calculated one from the Alexandria database"}, "values": {"filled_shells": {"La 5d": {"electrons_per_atom": 2.3, "centre_eV": -1.6, "lower_mark_eV": -2.8, "upper_mark_eV": -0.3}, "La 4f": {"electrons_per_atom": 0.2, "centre_eV": -1.53, "lower_mark_eV": -2.5, "upper_mark_eV": -0.2}, "Y 4d": {"electrons_per_atom": 1.8, "centre_eV": -1.43, "lower_mark_eV": -2.6, "upper_mark_eV": -0.2}, "Ru 4d": {"electrons_per_atom": 7.4, "centre_eV": -2.07, "lower_mark_eV": -2.7, "upper_mark_eV": -1.3}}, "states_at_the_fermi_level_per_eV_per_atom": 0.98, "mean_states_per_eV_per_atom_in_ranges_from_the_fermi_level": {"−1.5 to 0 eV": 0.84, "−0.3 to 0 eV": 0.9, "0 to 0.3 eV": 1.24, "0 to 1.5 eV": 1.32}, "shares_at_the_fermi_level_percent": {"La 5d": 45, "Y 4d": 26, "Ru 4d": 11, "La 4f": 5, "the rest": 14}, "states_at_the_fermi_level_per_eV_per_atom_of_its_element": {"La 5d": 0.88, "La 4f": 0.091, "Y 4d": 1.01, "Ru 4d": 0.42}}, "ground_state": {"method": "r²SCAN", "program": "our DFT code", "energy_above_hull_meV_per_atom": 50, "magnetic_order": "none"}, "notes_on_the_results": {"notes": ["Within 1.5 eV of the Fermi level the density of states, per eV and atom and averaged over about 0.1 eV, is highest (1.58) at +1.30 eV. Within 1.5 eV of the Fermi level it is lowest (0.62) at −0.80 eV."]}, "run_times": {"this_property": ["Our DFT code, r²SCAN single point with density of states (16 atoms, 120 k-points, 630-point k-mesh for the density of states): 1.8 min on 16 vCPUs (Intel Xeon)."]}}